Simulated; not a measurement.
{"formula": "Ti2CoPdCu2Al2", "space_group": "P-4m2", "property": "orbital make-up of the electronic states", "method": {"name": "r²SCAN, with Löwdin's projections of the states", "program": "our DFT code", "known_error": "In our tests on 61 crystals, our DFT code and VASP agreed within 0.05 eV on a centre and 1 point on a share nine times in ten, but another choice of orbitals often changes a share by 10 to 60% of itself, and typically moves a centre by 0.1 eV, or by 0.3 for an early metal's d and 0.7 for a metal's p."}, "notes": ["Our DFT code projects the states on free atoms' orbitals, made orthogonal by Löwdin's method, and our own script averages over energy, so counts and shares are approximate.", "A shell's centre is the mean energy of the middle 80% of its filled states, over all its element's atoms, and its marks are the means around their 10% and 90% points. Its count includes its share of the bonds, so a formally empty shell has one too.", "Energies are from the Fermi level, and states are counted down to −12 eV, or −17 for Ti 3d and Al 3p. A shell may have gaps between its marks, so its centre is a mean and needn't be a level. Weight in a distant band can pull a mark far out, and the centre too.", "Densities of states are of both spins, and are converged to about 5%, except beside narrow peaks and in dips. Those at the Fermi level are averaged over about 0.1 eV, so beside a steep edge they take in its tail.", "The rest of the states lies in shells that aren't named, such as most elements' outer s, or in no orbital, as between the atoms. Most metals' empty p shells aren't projected on, so their neighbours' counts and shares take in part of that weight.", "The remaining notes are on the crystal's structure and ground state.", "r²SCAN puts the magnetic metals Cr, Fe and Co too low in energy beside many of their compounds, so one that has been made can seem unstable, most of all where that element is among its competing phases.", "r²SCAN can give a metal moments that are too large, or that the real one lacks, and can choose the wrong order."], "structure": {"cell": {"a": 4.23, "c": 6.082}, "sites": [["Ti", "2g", 0, 0.5, 0.2366], ["Co", "1a", 0, 0, 0], ["Pd", "1c", 0.5, 0.5, 0.5], ["Cu", "1b", 0.5, 0.5, 0], ["Cu", "1d", 0, 0, 0.5], ["Al", "2g", 0, 0.5, 0.7573]], "relaxed_in": "r²SCAN", "starting_structure": "a calculated one from the Open Quantum Materials Database"}, "values": {"filled_shells": {"Ti 3d": {"electrons_per_atom": 3.0, "centre_eV": -2.13, "lower_mark_eV": -5.1, "upper_mark_eV": -0.2}, "Co 3d": {"electrons_per_atom": 7.8, "centre_eV": -2.42, "lower_mark_eV": -4.0, "upper_mark_eV": -1.2}, "Pd 4d": {"electrons_per_atom": 9.3, "centre_eV": -4.11, "lower_mark_eV": -5.5, "upper_mark_eV": -2.3}, "Cu 3d": {"electrons_per_atom": 9.7, "centre_eV": -3.63, "lower_mark_eV": -4.6, "upper_mark_eV": -2.5}, "Al 3p": {"electrons_per_atom": 2.8, "centre_eV": -3.34, "lower_mark_eV": -6.2, "upper_mark_eV": -0.7}}, "states_at_the_fermi_level_per_eV_per_atom": 0.44, "mean_states_per_eV_per_atom_in_ranges_from_the_fermi_level": {"−1.5 to 0 eV": 0.59, "−0.3 to 0 eV": 0.6, "0 to 0.3 eV": 0.35, "0 to 1.5 eV": 0.67}, "shares_at_the_fermi_level_percent": {"Ti 3d": 53, "Al 3p": 14, "Cu 3d": 10, "Co 3d": 10, "Pd 4d": 4, "the rest": 9}, "states_at_the_fermi_level_per_eV_per_atom_of_its_element": {"Ti 3d": 0.92, "Co 3d": 0.35, "Pd 4d": 0.13, "Cu 3d": 0.18, "Al 3p": 0.24}}, "ground_state": {"method": "r²SCAN", "program": "our DFT code", "energy_above_hull_meV_per_atom": 19, "magnetic_order": "antiferromagnetic"}, "notes_on_the_results": {"notes": ["Within 1.5 eV of the Fermi level the density of states, per eV and atom and averaged over about 0.1 eV, is highest (1.76) at the upper end of that range. Within 1.5 eV of the Fermi level it is lowest (0.23) at +0.35 eV."]}, "run_times": {"this_property": ["Our DFT code, r²SCAN single point with density of states (16 atoms, 225 k-points, 1,600-point k-mesh for the density of states, spin-polarised): 1.9 min on 16 vCPUs (AMD EPYC)."]}}